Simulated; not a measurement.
{"formula": "Rb2ZnH4", "space_group": "Pnma", "property": "Seebeck coefficient against doping and temperature", "of": {"carriers": "holes"}, "method": {"name": "Boltzmann equation at a constant relaxation time, on r²SCAN's bands with spin–orbit coupling", "program": "The DFT code and BoltzTraP2 26.3.1", "known_error": "In our only tests with gaps over 1 eV in r²SCAN, on three oxides and TiCoSb, whose gaps reach 2.2 eV, it fell short of all 14 measured coefficients, typically by a third. Our checks add no k-points between the lines that a note describes, so a value can occasionally be off by several times what they show, above all where many bands cross near an edge, as in a supercell."}, "notes": ["Each mass is that of one parabolic band with as many holes and the same conductivity or Seebeck coefficient.", "The values without an axis are for grains of all orientations side by side.", "While one sign of carrier conducts, the coefficient depends on how the relaxation time changes with energy, and not on its length. The second set of values has scattering in proportion to the density of states, which in doped crystals missed measurements by more, nearly always falling short, and sometimes had the wrong sign.", "Doping only moves the Fermi level in the static crystal's bands, which is crude at 10²¹ per cm³. Phonon drag and polarons are left out, and whether the crystal can be so doped or so heated isn't calculated.", "The remaining notes are on the crystal's structure and ground state.", "The gap in r²SCAN is typically 20 to 30% too narrow, by our tests."], "caution": "Some of these results are doubtful; see the notes after them.", "values": {"net_doping_per_cm3": [1e+18, 1e+19, 1e+20, 1e+21], "seebeck_coefficient_microvolt_per_K": {"300 K": [676, 478, 281, 99], "600 K": [746, 547, 349, 155], "900 K": [786, 588, 390, 194]}, "seebeck_coefficient_with_scattering_by_density_of_states_microvolt_per_K": {"300 K": [637, 439, 243, 61], "600 K": [707, 509, 311, 117], "900 K": [751, 553, 354, 158]}, "seebeck_coefficient_by_axis_microvolt_per_K": {"a": {"300 K": [672, 474, 277, 90], "600 K": [731, 533, 334, 136], "900 K": [766, 568, 369, 170]}, "b": {"300 K": [652, 454, 257, 82], "600 K": [751, 553, 357, 178], "900 K": [815, 617, 420, 231]}, "c": {"300 K": [726, 527, 329, 139], "600 K": [781, 582, 384, 184], "900 K": [809, 610, 412, 212]}}, "conductivity_over_relaxation_time_1e18_per_ohm_m_s": {"300 K": [0.01, 0.1, 1.0, 8.1], "600 K": [0.0069, 0.069, 0.68, 5.8], "900 K": [0.0048, 0.047, 0.47, 4.1]}, "conductivity_over_relaxation_time_by_axis_1e18_per_ohm_m_s": {"a": {"300 K": [0.02, 0.2, 1.9, 15], "600 K": [0.012, 0.12, 1.2, 9.9], "900 K": [0.0079, 0.079, 0.78, 6.6]}, "b": {"300 K": [0.0062, 0.062, 0.59, 3.9], "600 K": [0.0038, 0.037, 0.37, 3.1], "900 K": [0.0028, 0.028, 0.28, 2.6]}, "c": {"300 K": [0.0047, 0.047, 0.48, 5.2], "600 K": [0.0045, 0.045, 0.44, 4.3], "900 K": [0.0035, 0.035, 0.35, 3.3]}}, "fermi_level_below_the_valence_band_top_eV": {"300 K": [-0.15, -0.09, -0.03, 0.06], "600 K": [-0.35, -0.23, -0.11, 0.02], "900 K": [-0.58, -0.4, -0.22, -0.03]}, "conductivity_mass_in_electron_masses": {"300 K": [2.7, 2.7, 2.8, 3.5], "600 K": [4.1, 4.1, 4.2, 4.9], "900 K": [5.9, 5.9, 6.0, 6.8]}, "seebeck_mass_in_electron_masses": {"300 K": [4.1, 4.1, 4.1, 3.6], "600 K": [3.5, 3.5, 3.5, 3.2], "900 K": [3.2, 3.2, 3.2, 3.0]}, "highest_power_factor_over_relaxation_time_1e10_W_per_m_K2_s": {"300 K": 10, "600 K": 14, "900 K": 16}, "doping_at_that_power_factor_per_cm3": {"300 K": 4e+20, "600 K": 7e+20, "900 K": 1e+21}, "seebeck_coefficient_at_that_power_factor_microvolt_per_K": {"300 K": 174, "600 K": 187, "900 K": 194}, "gap_of_these_bands_eV": 4.58}, "structure": {"cell": {"a": 8.142, "b": 5.997, "c": 10.55}, "sites": [["Rb", "4c", 0.0172, 0.25, 0.185], ["Rb", "4c", 0.3407, 0.25, 0.9045], ["Zn", "4c", 0.2578, 0.25, 0.5825], ["H", "4c", 0.1949, 0.25, 0.4337], ["H", "4c", 0.459, 0.25, 0.5937], ["H", "8d", 0.1835, 0.0261, 0.652]], "relaxed_in": "r²SCAN", "starting_structure": "a calculated one from the Materials Project"}, "ground_state": {"method": "r²SCAN", "program": "dft", "energy_above_hull_meV_per_atom": 0, "magnetic_order": "none"}, "notes_on_the_results": {"notes": ["The bands have a gap of 4.58 eV, against a gap of 4.58 eV without spin–orbit coupling.", "Within 0.3 eV of their top, the valence bands have maxima at a point near k = (0, 0.18, 0) (2 valleys), at the zone-boundary point k = (0, 0, 0.5) (one valley, 0.04 eV lower), at the zone-boundary point k = (0, 0, 0.5) (one valley, 0.19 eV lower) and at the zone-boundary point k = (0.5, 0.5, 0.5) (one valley, shared by 2 bands, 0.26 eV lower). Here k is in the reciprocal axes of the conventional cell. Valleys with a barrier of under 15 meV between them count as one. Where two bands cross, the interpolation can make the crossing look like a valley.", "The sums count the calculated bands' states within 1.2 eV of the band edges, with BoltzTraP2's limit on the Fermi function's argument (fd._FD_XMAX) set to 60. For the second set, our script finds the mean squared velocity at each energy in bins of 0.005 meV, on up to eight randomly shifted k-meshes.", "BoltzTraP2 interpolated the bands from 1,023 k-points that symmetry leaves distinct, and misses further points near the edges by about 2 meV. The crystal's lattice planes lie up to 10.5 Å apart, so each k-point near a band edge was put on a line of 16 across the zone, at right angles to those planes. As a check, the sums were repeated with lines of half as many, and with a Fourier series that is smoother from one line to the next, each time with other random shifts. That changes the given tables of Seebeck coefficients and conductivities by 4% or less, with a coefficient's size taken as at least 86 μV/K and at most 500.", "The highest power factor is sought among the dopings of 10¹⁷ to 10²¹ per cm³ that give the coefficient the carriers' own sign, and leave the Fermi level within 0.5 eV of the gap. At 900 K it is still rising at one of those limits."]}, "run_times": {"this_property": ["r²SCAN+SOC single point with band energies, 4 runs (28 atoms, 24 k-points): from 27 s (bands at 9 k-points) to 2.9 min (bands at 146 k-points) on 16 vCPUs (Intel Xeon), summing to 5.6 min.", "r²SCAN+SOC single point with band energies, 4 runs (28 atoms, 24 k-points): from 1.7 min (bands at 192 k-points) to 4.3 min (bands at 191 k-points) on 16 vCPUs (Intel Xeon), summing to 13 min.", "BoltzTraP2, band interpolation and Boltzmann transport, 3 runs (28 atoms, 20 bands): from 36 s to 58 s (both of those: 1,023 irreducible k-points) on 4 vCPUs (Intel Xeon), summing to 2.4 min.", "BoltzTraP2, band interpolation and search for valleys (28 atoms, 20 bands, 263 irreducible k-points): 4 s on 4 vCPUs (AMD EPYC).", "Together these used 5.1 vCPU-hours."]}}